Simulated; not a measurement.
{"title": "Electromigration: the electrons' wind on Si as it jumps into a vacancy of PtSi", "method": "Plane-wave PAW DFT, at 570 eV with a Fermi–Dirac smearing of 0.1 eV and no spin–orbit coupling, in a cell of 128 sites at the cold lattice. PBEsol relaxed this named jump's ends, from shaken starts, and its path, by a nudged elastic band of five images that also tried three routes to the side, and searched its start and top for lower electronic states. Other routes through the crystal weren't searched here. On a spline through that band, and with no further relaxation, 11 images gave self-consistent Hamiltonians on 4×4×4 k-points, which the program projected on s, p and d orbitals on 2×2×2. The highest energy is that of a parabola through the top three. The wind is from our own script, and not from that program. It sets each Hamiltonian into the infinite crystal, solves for the scattered waves at the Fermi level (broadened by 0.06 eV) to all orders, fills them as a current would with one relaxation time for all, and sums their work on the atom and its yielding neighbours. Between images it interpolates the Hamiltonians by a cubic, and takes more points of that wherever the force peaks. r²SCAN, RPBE and LAK take the same path, scaled to each one's own volume of the crystal, and start from the same spin state. This is a jump in the bulk, whereas atoms in a thin line mostly move along its boundaries and faces. LAK's energies aren't given.", "our tests": "From cells of 64 sites to ones of 108 or 125, r²SCAN's K changed by 1 to 11% for the own atoms of Al, Cu and Mo, by 9 µΩ·cm (over half of a value near zero) for Rh's, and by 40% for Ni in NiAl. From about 100 sites to twice as many, it changed by 7% for that jump and by 4% for one of Al in CuAl2. Twice as many images changed it by 2% or less for Mn in Cu and Nb in Al3Nb, by 3 and 12 µΩ·cm (17% and nearly all, of values near zero) for Ir in IrAl and Rh in RhSi, and by 6 to 48% for Co in Cu, Rh, Ir, W and Co2Si, whose electronic state seems to switch on the way. A band of 11 images changed it by at most 5% in five crooked jumps, and twice the broadening raised Mo's by 11%. On unrelaxed jumps in PBEsol, a rough second route through the program's own linear response gave the force at the top within about 15% in Cu and Al and 35% in Mo. The single relaxation time is untested, and matters most where electrons and holes nearly cancel.", "lab check": "This method missed its lab check. Against 14 firmly measured effective charges times resistivities, nearly all in noble or simple metals, the main method had the wrong sign in 1 (sodium, whose cold cell distorted), and erred by a factor of 1.7 on average, with a wrong sign counted as tenfold. Against 14 less certain ones it had the wrong sign in 4, and the factor was 3.3. In transition metals its sign was wrong in 3 of 4. Most measurements include the direct force, and laboratories differ severalfold. We found none for Ru, Mo, Rh, Ir, W or a compound.", "host": {"formula": "PtSi", "structure": "MnP type", "space group": "Pnma (62)", "a, b and c in PBEsol, Å": [5.58, 3.608, 5.919], "note": "In r²SCAN this crystal distorted by about 0.1 Å throughout its point defects' cells, so PBEsol relaxes it, and the other functionals only take that structure. In our separate runs the perfect crystal also has imaginary harmonic phonons in r²SCAN and RPBE, and very slight ones in PBEsol, though they hadn't converged with their meshes."}, "jump": {"sites": "from the Si site to another", "length, Å": 3.41, "in units of a, b and c": [-0.5, 0.0, 0.33], "its path, in PBEsol": "With its copies this jump leads only along chains. By itself it then carries matter only that way, so K along the jump needn't be that of the drift."}, "result": {"about": "K is the current's work over the whole jump, divided by the jump's length, the charge e and the current density. It's negative where the atom is pushed along the electrons' flow, towards the anode, and K over the metal's resistivity is the wind's part of this jump's effective charge Z*. The field's direct force isn't in it. An element's measured Z* combines all the jumps that carry it through the crystal, and a solute's also has the flow of vacancies around it.", "the wind's coefficient K, in µΩ·cm, for a current along the jump": {"PBEsol": -32, "r²SCAN": -38, "RPBE": -41, "LAK": -48}, "K with the Fermi level 0.05 eV lower and higher, in PBEsol": [-32, -32], "direction": "As calculated, with the current along the jump, the wind pushes it along the electrons' flow in each method, and their range is 40% of their mean. K's real sign may be the opposite, since this method often had the wrong sign against the few, uncertain measurements in transition metals.", "K for other currents, over the jump's length in their direction, in PBEsol": {"along a": -49, "along c": 1}, "the size of its mean force at 10 MA/cm², in PBEsol, eV/µm": 0.032, "the highest energy over the start, with no current, eV": {"PBEsol": 1.67, "r²SCAN": 1.67, "RPBE": 1.51}, "rates": {"about": "The common logarithm of (kT/h) exp(−E/kT), per second, for this jump once the vacancy is there, with the highest energy as E. The prefactor is assumed, so it may be a power of ten or two off. In our tests, larger cells changed such barriers by up to 7%, or by up to about 2.5 powers of ten at 105 °C.", "105 °C": {"PBEsol": -9.4, "r²SCAN": -9.4, "RPBE": -7.2}, "400 °C": {"PBEsol": 0.6, "r²SCAN": 0.6, "RPBE": 1.8}}}, "along the path, in PBEsol": {"the atom's progress along the jump at each image, Å": [0.08, 0.36, 0.66, 0.99, 1.35, 1.71, 2.05, 2.39, 2.73, 3.05, 3.33], "energy at each image, eV": [0.0, 0.25, 0.8, 1.38, 1.65, 1.59, 1.28, 0.83, 0.43, 0.14, 0.0], "K in each stretch between images, µΩ·cm": [-29, -35, -58, -61, -20, 2, -32, -49, -34, -19], "its nearest atoms in PBEsol, Å": {"at the start": ["2 Pt at 2.42", "1 Pt at 2.46", "1 Pt at 2.56", "2 Pt at 2.67", "2 Si at 2.82"], "at the top": ["2 Pt at 2.28", "1 Si at 2.50", "1 Si at 2.51", "1 Pt at 2.67"]}, "the whole defect's resistivity, µΩ·cm per at.%": {"by our script, with Ziman's formula, along the jump": {"at the start": 15.2, "at the middle image": 16.7}}}, "series": ["The electrons' wind on the host atoms in conductors for wiring"], "structures, in PBEsol": {"crystal": {"primitive vectors, Å": [[0.0, -3.6078, 0.0], [-5.5804, 0.0, 0.0], [0.0, 0.0, -5.9187]], "atoms, Å": ["Si -1.7996 -2.7058 -2.4607", "Si -3.7808 -0.9019 -3.4579", "Si -4.5898 -2.7058 -0.4986", "Si -0.9906 -0.9019 -5.42", "Pt -2.8051 -2.7058 -4.7822", "Pt -2.7753 -0.9019 -1.1365", "Pt -0.0149 -2.7058 -4.0958", "Pt -5.5654 -0.9019 -1.8229"], "supercell, in primitive vectors": [[-2, 2, 0], [-2, -2, 0], [2, 0, 2]]}, "the jump's two sites, Å": [[-1.7996, -2.7058, -2.4607], [-4.5898, -2.7058, -0.4986]], "the atom and its nearest at the start, from its first site": ["Si -0.055 0 0.063", "Pt -0.999 -1.838 1.32", "Pt -0.998 1.838 1.32", "Pt 1.749 -0.002 -1.611", "Pt -1.011 0.002 -2.31", "Pt 1.817 1.804 0.649", "Pt 1.817 -1.811 0.649", "Si -1.992 -1.787 -0.943", "Si -1.992 1.788 -0.944", "Si 2.791 -0.003 1.966", "Si 0.775 1.78 2.961", "Si 0.773 -1.78 2.961", "Si 0.002 3.595 0.01", "Si 0 -3.596 0.01", "Si 0.798 1.802 -2.947", "Si 0.798 -1.804 -2.948", "Pt -1.022 0.001 3.6", "Pt -3.789 -0.001 -1.634", "Si 3.592 1.807 -0.991", "Si 3.593 -1.807 -0.991"], "the atom and its nearest at the top, from its first site": ["Si -1.439 0.008 0.462", "Pt -0.995 -2.031 1.388", "Pt -0.986 2.043 1.389", "Si -1.973 1.956 -1.016", "Si -1.984 -1.946 -1.012", "Pt -1.057 0.009 -2.182", "Pt -3.767 1.808 0.597", "Pt -3.783 -1.839 0.6", "Pt -1.027 0.005 3.554", "Pt -3.824 -0.017 -1.648", "Pt 1.81 1.848 0.651", "Pt 1.809 -1.861 0.65", "Si 0.805 1.797 2.936", "Si 0.802 -1.804 2.935", "Pt 1.754 -0.006 -1.619", "Si 0.048 3.649 -0.028", "Si 0.046 -3.64 -0.026", "Si -5.532 0.004 0.047", "Si -2.828 3.595 1.985", "Si -2.826 -3.606 1.985"]}, "run_times": ["PBEsol relaxation of the perfect crystal (8 atoms): 22 s on 8 vCPUs (AMD EPYC).", "PBEsol relaxations and nudged elastic band in the DFT code (127 atoms): 4,395 s on 16 vCPUs (AMD EPYC).", "PBEsol single points along a jump, with their models in local orbitals, in the DFT code (127 atoms): 5,189 s on 32 vCPUs (Intel Xeon).", "r²SCAN stresses of the perfect crystal, for its volume, in the DFT code (8 atoms): 45 s on 8 vCPUs (AMD EPYC).", "r²SCAN single points along a jump, with their models in local orbitals, in the DFT code (127 atoms): 11,342 s on 32 vCPUs (Intel Xeon).", "RPBE stresses of the perfect crystal, for its volume, in the DFT code (8 atoms): 37 s on 8 vCPUs (AMD EPYC).", "RPBE single points along a jump, with their models in local orbitals, in the DFT code (127 atoms): 2,998 s on 32 vCPUs (Intel Xeon).", "LAK stresses of the perfect crystal, for its volume, in the DFT code (8 atoms): 73 s on 8 vCPUs (Intel Xeon).", "LAK single points along a jump, with their models in local orbitals, in the DFT code (127 atoms): 6,018 s on 32 vCPUs (Intel Xeon).", "PBEsol residual resistivity in the DFT code (127 atoms): 270 s on 16 vCPUs (AMD EPYC)."]}